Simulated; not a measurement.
{"formula": "NiAuAl2", "space_group": "P4/mmm", "property": "optical response and colour of a metal", "method": {"name": "r²SCAN", "program": "dft", "known_error": "In our tests on 21 metals, its reflectance near 633 nm missed the measured one by 4 percentage points in the median, but by 19 to 28 in copper, TiN and AuAl₂, and in an earlier test by 38 in VN."}, "notes": ["The spectrum is that of independent particles, without local fields or spin–orbit coupling. The free electrons' damping isn't calculated, but taken as 0.1 eV. The transitions between bands are smeared by 0.1 eV, and their lifetimes, which would smooth peaks and dips, are left out.", "A reflectance is a flat surface's at normal incidence, and the colour is that of its mirror reflection in daylight. They and ε are means over polarisations. The film is free-standing and has that mean ε, and the sunlight is AM1.5G. The sphere is far smaller than the wavelength, and a value for a range is a mean over photon energy.", "r²SCAN puts the filled d bands of Au too high, so any transitions from them begin too low, in a true metal by some tenths of an eV.", "The lowest plasmon is taken as the first energy at which ε₁ rises through zero with an ε₂ under 2, or under 5 if that zero is sharp. The strongest peak of energy loss can lie far higher. Over 8 eV ε₁ often grazes zero, so the plasmon can be many eV wide, and another zero could have counted. Its energy hasn't been tested against measurement."], "structure": {"cell": {"a": 2.964, "c": 6.3}, "sites": [["Ni", "1a", 0, 0, 0], ["Au", "1b", 0, 0, 0.5], ["Al", "2h", 0.5, 0.5, 0.2171]], "relaxed_in": "r²SCAN", "starting_structure": "a calculated one from the Alexandria database"}, "values": {"unscreened_plasma_energy_of_free_electrons_eV": 7.09, "least_unscreened_plasma_energy_over_polarisations_eV": 6.9, "polarisation_of_plasmon_and_onset": "none, as they are those of the mean ε", "lowest_plasmon_eV": 17.3, "interband_onset_eV": null, "reflectance_percent": {"450 nm": 65, "550 nm": 62, "633 nm": 63, "650 nm": 63}, "permittivity_at_633_nm": {"ε1": -9.0, "ε2": 23}, "interband_ε2": {"0.5 eV": 40, "0.75 eV": 17, "1 eV": 9.1, "1.25 eV": 13, "1.5 eV": 24, "2 eV": 21, "3 eV": 8.4, "5 eV": 7.6}, "plasmonic_quality_−ε1/ε2_at_633_nm": 0.39, "colour_CIELAB": {"L*": 83, "a*": 0, "b*": -1, "C*": 1}, "sunlight_absorbed_by_an_opaque_piece_percent": 33, "daylight_through_a_10_nm_film_percent": 20, "width_of_hyperbolic_range_eV": 0.0, "absorption_of_a_small_sphere_in_water_um2_per_um3": {"400 to 700 nm": 17, "700 to 1350 nm": 5.5}, "mean_interband_ε2_from_800_to_2500_nm": 17}, "ground_state": {"method": "r²SCAN", "program": "dft", "energy_above_hull_meV_per_atom": 78, "magnetic_order": "none"}, "notes_on_the_results": {"notes": ["The free electrons' plasma energy is 7.09 eV (7.2 across c and 6.9 along c). The mean ε₁ first rises through zero at 4.89 eV, but with an ε₂ of 7.1 that is too damped to count as a plasmon. The lowest zero that is sharp, or has little loss, is the plasmon at 17.30 eV.", "Up to 8 eV, the mean ε₂ of the transitions between bands has local peaks of 26 at 1.7 eV, 10 at 3.8 eV and 9.7 at 5.2 eV. It is already over 1 at 0.3 eV, the lowest energy that is looked at, so no onset is given. A clear window, in which it stays under 1 just above the plasmon, is looked for only where the plasmon lies under 5 eV.", "At 633 nm, by axis, ε is −4.8 + 21i across c and −17 + 27i along c. Depending on the polarisation, it reflects 59% across c and 72% along c, a contrast of 13 points.", "Between 0.5 and 5 eV, a small sphere of it in water absorbs with its most prominent peak at 4.76 eV, where its cross-section for each volume is 63 μm² per μm³ and ε is −1.8 + 6.3i for the polarisation that absorbs most. The sphere's plasmon needs ε₁ near −3.5 and a small ε₂.", "From 4.78 eV to 4.95 eV, ε₁ is negative for one polarisation and positive for another, and that is the widest of several such stretches. But to count as hyperbolic it has to be larger in size than ε₂ in both, and no such range is 0.05 eV wide. Within that stretch it comes nearest at 4.93 eV, where ε is 0.49 + 7.8i across c and −0.38 + 6.0i along c."]}, "run_times": {"this_property": ["r²SCAN single point with independent-particle optics (4 atoms, 1,152 k-points, 45 bands, k·p interpolation between the k-points): 30 s on 4 vCPUs (Intel Xeon)."]}}